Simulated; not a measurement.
{"formula": "NbAs2", "space_group": "C2/m", "property": "vacancy", "of": {"defect": "Nb vacancy", "charge": 0}, "method": {"name": "r²SCAN supercell, relaxed in a fixed cell", "program": "dft", "known_error": "In 25 pure metals the vacancy's energy was 0.3 eV from the measured one on average and up to 1.1 eV off; no alloy or metallic compound was checked, and of magnetic compounds only two oxides, whose O vacancies were 0.3 and 0.9 eV too high."}, "notes": ["It is in a supercell of 48 atoms that repeats every 9.4 Å.", "In the compound the chemical potential of Nb is at most its element's, and wherever it is lower, the vacancy costs less by as much."], "values": {"formation_energy_with_its_atom_put_in_its_element_eV": 4.72, "the_same_with_no_atom_moved_eV": 4.99, "element_as": "bcc Nb (space group Im-3m)", "change_of_net_moment_muB": 0.0}, "structure": {"cell": {"a": 9.375, "b": 3.416, "c": 7.841, "beta": 119.47}, "sites": [["Nb", "4i", 0.1573, 0, 0.1966], ["As", "4i", 0.1406, 0, 0.5286], ["As", "4i", 0.4052, 0, 0.1051]], "relaxed_in": "r²SCAN", "starting_structure": "a measured one from the Crystallography Open Database"}, "ground_state": {"method": "r²SCAN", "program": "dft", "energy_above_hull_meV_per_atom": 0, "magnetic_order": "none"}, "notes_on_the_results": {"notes": ["Relaxing moves the nearest atoms: 8 As by between 0.07 Å inwards and 0.05 Å outwards; 1 Nb by 0.08 Å inwards.", "A learned potential (PET-OMat) gave DFT its first guess, and found no other low minimum by pushing the atoms around this vacancy."]}, "run_times": {"this_property": ["The learned potential PET-OMat, relaxations of a supercell with a vacancy (47 atoms, 1 defect position): 22 s on 16 vCPUs (AMD EPYC).", "r²SCAN relaxation in a fixed cell, 2 runs (18 k-points): 78 s (47 atoms, 8 steps) and 88 s (48 atoms, 5 steps) on 16 vCPUs (Intel Xeon).", "r²SCAN single point, 5 runs: from 32 s (6 atoms, 1,440 k-points) to 5.0 min (47 atoms, 180 k-points) on 16 vCPUs (Intel Xeon), summing to 8.6 min.", "r²SCAN single point (6 atoms, 144 k-points): 10 s on 4 vCPUs (Intel Xeon).", "Together these used 3.1 vCPU-hours.", "Its runs, timed or not, include those on the perfect crystal, but not any shared ones behind its element's energy."]}}